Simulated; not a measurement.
{"formula": "Y2AgSi2", "space_group": "P4/mbm", "property": "plasma frequency and Fermi velocity", "method": {"name": "r²SCAN", "program": "The DFT code and BoltzTraP2 26.3.1", "known_error": "In our tests on 28 metals, its plasma frequencies missed the measured ones by 13% in the median and were mostly too high, most of all in the magnets Fe and FeSn, at 1.7 and 2.6 times the measured."}, "notes": ["BoltzTraP2 interpolated the bands from 644 irreducible k-points. The sums over the Fermi surface are at 300 K, without spin–orbit coupling. The plasma frequency is Drude's, unscreened. All electrons are taken to have one mean free path λ, which isn't calculated. Correlations that make electrons heavier are left out."], "values": {"plasma_frequency_eV": 3.62, "rms_fermi_velocity_1e5_m_per_s": 4.49, "resistivity_times_mean_free_path_1e-16_ohm_m2": 18.2, "lowest_plasma_frequency_eV": 3.32, "highest_plasma_frequency_eV": 3.76, "resistivity_times_mean_free_path_along_best_axis_1e-16_ohm_m2": 17.9, "resistivity_times_mean_free_path_along_worst_axis_1e-16_ohm_m2": 18.8}, "structure": {"cell": {"a": 6.994, "c": 4.266}, "sites": [["Y", "4g", 0.1766, 0.6766, 0], ["Ag", "2b", 0, 0, 0.5], ["Si", "4h", 0.3797, 0.8797, 0.5]], "relaxed_in": "r²SCAN", "starting_structure": "a calculated one from the Open Quantum Materials Database"}, "ground_state": {"method": "r²SCAN", "program": "dft", "energy_above_hull_meV_per_atom": 38, "magnetic_order": "none"}, "notes_on_the_results": {"notes": ["The plasma frequency is 3.76 eV in the ab plane and 3.32 along c, with a root mean square of 3.62. On their own k-mesh, these sums have 0.52 states per eV and atom at the Fermi level.", "The resistivity times λ is 17.9 × 10⁻¹⁶ Ω m² in the ab plane and 18.8 along c, with a harmonic mean of 18.2."]}, "run_times": {"this_property": ["r²SCAN single point with band energies (10 atoms, 216 k-points, bands at 48 k-points): 17 s on 4 vCPUs (AMD EPYC).", "r²SCAN single point with band energies, 6 runs (10 atoms, 216 k-points): from 7 s (bands at 110 k-points) to 19 s (bands at 644 k-points) on 16 vCPUs (AMD EPYC), summing to 72 s.", "BoltzTraP2, band interpolation and Boltzmann transport, 4 runs (10 atoms): from 4 s (6 bands, 48 irreducible k-points) to 6 s (7 bands, 644 irreducible k-points) on 4 vCPUs (Intel Xeon), summing to 18 s.", "Together these used 22 vCPU-minutes."]}}